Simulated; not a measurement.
{"material": "amorphous Ga₀.₉Hf₀.₁O₁.₅₅ on Ge₇Sn", "family": "amorphous insulators on silicon, germanium and other cubic channels", "design": {"channel": "Ge7Sn", "host": "Ga", "guest": "Hf", "share": 0.1, "nitrogen": 0}, "what": "one periodic stack of amorphous Ga₀.₉Hf₀.₁O₁.₅₅ and Ge₇Sn(001), with two interfaces", "formula": "Ga54Hf6Sn12Ge76O109", "method": "A stack is periodic, with two abrupt interfaces on Ge₇Sn(001), and has no native oxide, interlayer, hydrogen or fixed charge. The insulator has just enough extra anions to take the electrons of the faces' cut bonds. The channel is an unstrained, ordered cell of eight atoms, and not a random alloy. The insulator was melted and quenched between the faces by the learned potential PET-MAD, with every mass set to 25 u, under restraints that keep the channel whole, its back bonds free of anions, the anions apart and the film unpolarised. Then r²SCAN relaxed it for up to about eight steps at one k-point, with the channel's inner planes held, and lined up the two sides by the potentials at their atoms. The insulator's edges are medians over 6 cells of the glass alone, which PET-MAD quenched and r²SCAN relaxed. They are from PBE0 with 1/ε∞ of exact exchange, in one snapshot of PET-MAD's zero-point and 300 K vibrations. The channel's edges are HSE06's at r²SCAN's lattice, with the valence edge raised as spin–orbit coupling raises r²SCAN's. The code is our DFT code, but for the channel's lattice and spin–orbit shift and the glass's ε∞, which are VASP's.", "check_against_measurements": {"summary": "This method failed its check, against internal photoemission from one group on 12 channels and photoemission from seven groups on silicon. Between channels, a change in the insulator's conduction edge over the channel's valence edge was 0.68 eV off (root mean square), where 0.5 was allowed and predicting no change gives 0.70. A change of insulator was 0.69 eV off for electrons, against 0.64, and 0.87 for holes, against 0.92. Without silica, both were about twice as far off as predicting no change. Against internal photoemission, the conduction edges of insulators other than silica lay 0.5 eV too low on silicon, on average, and 0.5 eV too high on germanium. Barriers for holes were 0.7 eV too high on average, and Al₂O₃'s and HfO₂'s on silicon 0.9 to 2.3 eV too high. Nine of the alloy channels weren't compared, SiGe among them. The channel's gap, which the barrier for electrons subtracts, is unchecked, as are the density, the permittivity and the bonds.", "properties": {}}, "caveats": ["The potential feels no long-range field, and it sets where the ions near the interface end up, and so the interface's dipole. Melting eight pairs again in r²SCAN moved their mean barriers by up to 0.7 eV, and the standard errors leave that out.", "A stack has a gap if r²SCAN gives it over 0.3 eV at its one k-point. The others are averaged in, and the mean is unsound if they are the majority.", "By our own rule, a cell is partly crystallised if its cations' strongest Bragg peak is over half a perfect crystal's. Glassy ones have 0.15 to 0.4 of it, and some lie between.", "The hybrid's gaps of these glasses can miss those of real films by about 2 eV either way. Silica's is 9.9 eV against a measured 8.9 (Afanas'ev and Stesmans, 2000)."], "caution": "Some of these results are doubtful; see the notes after them.", "this_stack": {"electron_barrier_ev": 0.947, "hole_barrier_ev": 3.905, "r2scan_gap_at_one_k_point_ev": 0.376}, "mean_of_all_stacks": {"electron_barrier_ev": 0.697, "hole_barrier_ev": 4.155, "percent_with_a_gap": 60.0}, "partly_crystallised": false, "strongest_bragg_peak_of_the_cations": 0.148, "mean_atom_of_the_channel_faces": {"bonds_to_insulator_anions": 2.125, "bonds_to_insulator_cations": 0.0, "bonds_along_the_face": 0.0, "share_with_under_four_bonds": 0.0}, "largest_force_left_ev_angstrom": 0.227, "quench_ps": 14.4, "structure_from_learned_potential": {"lattice_angstrom": [[11.592, 0.0, 0.0], [0.0, 11.592, 0.0], [0.0, 0.0, 33.975]], "sites_fractional": [["Ge", 0.9983, 0.9826, 0.4295], ["Ge", 0.2765, 0.2843, 0.4257], ["Ge", 0.0265, 0.5104, 0.4229], ["Ge", 0.2105, 0.7375, 0.4346], ["Ge", 0.5384, 0.0296, 0.4325], ["Ge", 0.7239, 0.2511, 0.4316], ["Ge", 0.4851, 0.4768, 0.4263], ["Ge", 0.773, 0.7931, 0.4439], ["Ge", 0.1424, 0.3845, 0.3801], ["Sn", 0.3789, 0.1197, 0.3871], ["Ge", 0.1237, 0.8725, 0.3847], ["Sn", 0.3745, 0.6398, 0.3903], ["Ge", 0.6156, 0.37, 0.3824], ["Sn", 0.8836, 0.1402, 0.3904], ["Ge", 0.638, 0.8843, 0.3901], ["Sn", 0.8541, 0.6287, 0.3927], ["Ge", 0.0097, 0.2599, 0.3422], ["Ge", 0.2463, 0.994, 0.3425], ["Ge", 0.9955, 0.7476, 0.3437], ["Ge", 0.2585, 0.5113, 0.3399], ["Ge", 0.4992, 0.2476, 0.3399], ["Ge", 0.7557, 0.0048, 0.3439], ["Ge", 0.5102, 0.7626, 0.3452], ["Ge", 0.7434, 0.4951, 0.3429], ["Ge", 0.125, 0.125, 0.3], ["Ge", 0.375, 0.375, 0.3], ["Ge", 0.125, 0.625, 0.3], ["Ge", 0.375, 0.875, 0.3], ["Ge", 0.625, 0.125, 0.3], ["Ge", 0.875, 0.375, 0.3], ["Ge", 0.625, 0.625, 0.3], ["Ge", 0.875, 0.875, 0.3], ["Ge", 0.0041, 0.9959, 0.2587], ["Ge", 0.2459, 0.2541, 0.2587], ["Ge", 0.0041, 0.4959, 0.2587], ["Ge", 0.2459, 0.7541, 0.2587], ["Ge", 0.5041, 0.9959, 0.2587], ["Ge", 0.7459, 0.2541, 0.2587], ["Ge", 0.5041, 0.4959, 0.2587], ["Ge", 0.7459, 0.7541, 0.2587], ["Ge", 0.125, 0.375, 0.2147], ["Sn", 0.375, 0.125, 0.2147], ["Ge", 0.125, 0.875, 0.2147], ["Sn", 0.375, 0.625, 0.2147], ["Ge", 0.625, 0.375, 0.2147], ["Sn", 0.875, 0.125, 0.2147], ["Ge", 0.625, 0.875, 0.2147], ["Sn", 0.875, 0.625, 0.2147], ["Ge", 0.0041, 0.2541, 0.1706], ["Ge", 0.2459, 0.9959, 0.1706], ["Ge", 0.0041, 0.7541, 0.1706], ["Ge", 0.2459, 0.4959, 0.1706], ["Ge", 0.5041, 0.2541, 0.1706], ["Ge", 0.7459, 0.9959, 0.1706], ["Ge", 0.5041, 0.7541, 0.1706], ["Ge", 0.7459, 0.4959, 0.1706], ["Ge", 0.125, 0.125, 0.1294], ["Ge", 0.375, 0.375, 0.1294], ["Ge", 0.125, 0.625, 0.1294], ["Ge", 0.375, 0.875, 0.1294], ["Ge", 0.625, 0.125, 0.1294], ["Ge", 0.875, 0.375, 0.1294], ["Ge", 0.625, 0.625, 0.1294], ["Ge", 0.875, 0.875, 0.1294], ["Ge", 0.0079, 0.9951, 0.0888], ["Ge", 0.2553, 0.2427, 0.0854], ["Ge", 0.0096, 0.4954, 0.0856], ["Ge", 0.2548, 0.7428, 0.0901], ["Ge", 0.5094, 0.9982, 0.0861], ["Ge", 0.754, 0.2431, 0.0878], ["Ge", 0.5121, 0.4903, 0.0878], ["Ge", 0.7539, 0.7479, 0.0855], ["Ge", 0.1354, 0.3696, 0.0433], ["Sn", 0.3727, 0.1038, 0.0351], ["Ge", 0.1197, 0.8537, 0.0513], ["Sn", 0.3829, 0.6168, 0.0435], ["Ge", 0.6343, 0.3624, 0.0454], ["Sn", 0.8879, 0.1218, 0.0407], ["Ge", 0.6399, 0.8796, 0.0427], ["Sn", 0.8831, 0.6202, 0.0378], ["Ge", 0.9996, 0.2728, 0.9971], ["Ge", 0.2535, 0.9169, 0.9979], ["Ge", 0.0126, 0.7578, 0.9901], ["Ge", 0.2863, 0.4581, 0.9996], ["Ge", 0.5058, 0.2618, 0.9964], ["Ge", 0.7971, 0.9608, 0.9947], ["Ge", 0.51, 0.7603, 0.0028], ["Ge", 0.7731, 0.4553, 0.999], ["O", 0.6035, 0.9942, 0.6998], ["Ga", 0.3495, 0.5834, 0.6292], ["Ga", 0.4704, 0.0209, 0.5245], ["O", 0.0125, 0.7654, 0.87], ["Ga", 0.6762, 0.9845, 0.6498], ["Ga", 0.8521, 0.8638, 0.5373], ["O", 0.0581, 0.48, 0.6068], ["O", 0.9841, 0.2211, 0.5978], ["O", 0.6472, 0.5668, 0.8818], ["Hf", 0.4242, 0.9236, 0.6684], ["O", 0.3131, 0.8587, 0.6343], ["O", 0.7737, 0.8712, 0.6702], ["O", 0.187, 0.2309, 0.4634], ["O", 0.8858, 0.3655, 0.9797], ["Ga", 0.9242, 0.6595, 0.8977], ["Ga", 0.4307, 0.9034, 0.9271], ["O", 0.6448, 0.8749, 0.837], ["O", 0.1835, 0.8538, 0.8435], ["O", 0.0384, 0.9797, 0.4785], ["Hf", 0.2726, 0.0147, 0.8477], ["Hf", 0.6747, 0.8305, 0.7247], ["O", 0.5926, 0.2527, 0.948], ["Ga", 0.083, 0.8542, 0.5948], ["Ga", 0.6362, 0.6943, 0.915], ["O", 0.6067, 0.7101, 0.9668], ["O", 0.0031, 0.4385, 0.4705], ["O", 0.6044, 0.0919, 0.5436], ["O", 0.2906, 0.9162, 0.902], ["O", 0.8726, 0.9399, 0.8547], ["Ga", 0.2965, 0.5141, 0.9083], ["O", 0.1761, 0.3457, 0.5348], ["Ga", 0.4951, 0.8259, 0.8462], ["O", 0.7701, 0.8225, 0.4941], ["Ga", 0.8348, 0.2877, 0.5226], ["O", 0.8555, 0.1954, 0.8167], ["Ga", 0.7845, 0.8049, 0.8474], ["O", 0.9288, 0.5215, 0.8675], ["Ga", 0.0329, 0.5221, 0.7204], ["O", 0.7212, 0.3665, 0.8704], ["O", 0.3789, 0.3811, 0.4479], ["Ga", 0.2127, 0.2732, 0.8558], ["O", 0.1961, 0.1754, 0.7389], ["O", 0.0084, 0.8277, 0.5439], ["O", 0.0769, 0.3146, 0.8271], ["O", 0.1419, 0.4168, 0.716], ["Ga", 0.7834, 0.6107, 0.7626], ["O", 0.4435, 0.1651, 0.7441], ["Ga", 0.5449, 0.2491, 0.5473], ["O", 0.0897, 0.0503, 0.8269], ["Ga", 0.6348, 0.1034, 0.9295], ["O", 0.2384, 0.0456, 0.9711], ["O", 0.7933, 0.57, 0.5025], ["O", 0.6883, 0.483, 0.9565], ["O", 0.1391, 0.6037, 0.8171], ["O", 0.14, 0.0941, 0.5493], ["O", 0.3887, 0.7531, 0.8155], ["O", 0.2298, 0.514, 0.9561], ["Ga", 0.8344, 0.7811, 0.6292], ["O", 0.6322, 0.1412, 0.4511], ["O", 0.9028, 0.1704, 0.8974], ["Ga", 0.0642, 0.6083, 0.6392], ["O", 0.3089, 0.8699, 0.7133], ["O", 0.3008, 0.4989, 0.5888], ["O", 0.2542, 0.2073, 0.6026], ["Hf", 0.6021, 0.4155, 0.913], ["Ga", 0.0113, 0.0722, 0.5206], ["O", 0.446, 0.5477, 0.6713], ["O", 0.4531, 0.688, 0.6046], ["O", 0.6646, 0.1268, 0.8761], ["O", 0.3466, 0.3143, 0.6722], ["O", 0.722, 0.114, 0.6245], ["Ga", 0.0838, 0.3137, 0.4913], ["Ga", 0.9268, 0.8762, 0.7392], ["O", 0.7555, 0.3319, 0.4765], ["O", 0.7851, 0.7446, 0.9], ["O", 0.7485, 0.248, 0.5654], ["Ga", 0.897, 0.0166, 0.9046], ["O", 0.9927, 0.8236, 0.788], ["O", 0.9713, 0.147, 0.7544], ["O", 0.5418, 0.758, 0.688], ["O", 0.2054, 0.4264, 0.8726], ["Ga", 0.4781, 0.3951, 0.6863], ["Ga", 0.2503, 0.7042, 0.8372], ["O", 0.961, 0.214, 0.5003], ["O", 0.865, 0.0272, 0.5401], ["O", 0.4152, 0.0825, 0.6567], ["O", 0.5813, 0.3903, 0.5304], ["Ga", 0.3787, 0.8398, 0.7633], ["O", 0.3097, 0.9752, 0.7885], ["Ga", 0.3144, 0.1292, 0.7696], ["Ga", 0.6751, 0.2802, 0.6254], ["Ga", 0.0233, 0.9015, 0.8341], ["Ga", 0.5461, 0.0541, 0.7472], ["O", 0.7987, 0.6702, 0.8198], ["O", 0.7581, 0.5106, 0.7155], ["O", 0.8043, 0.394, 0.6291], ["O", 0.4543, 0.986, 0.852], ["O", 0.9911, 0.7438, 0.6241], ["O", 0.792, 0.9631, 0.7495], ["O", 0.6286, 0.6791, 0.752], ["Ga", 0.7458, 0.0876, 0.5698], ["O", 0.1041, 0.6286, 0.4434], ["O", 0.2517, 0.6655, 0.8901], ["O", 0.0515, 0.9726, 0.914], ["Ga", 0.5022, 0.6183, 0.7225], ["O", 0.3638, 0.6786, 0.7422], ["Ga", 0.5812, 0.7293, 0.6344], ["Hf", 0.1443, 0.8067, 0.9086], ["O", 0.7825, 0.8565, 0.5859], ["O", 0.7701, 0.016, 0.9435], ["Ga", 0.2541, 0.2038, 0.5475], ["Ga", 0.7593, 0.5178, 0.8427], ["O", 0.0725, 0.2271, 0.9552], ["O", 0.2217, 0.1478, 0.8893], ["O", 0.6384, 0.0964, 0.7913], ["O", 0.4421, 0.4595, 0.9036], ["Ga", 0.2031, 0.2873, 0.6964], ["O", 0.578, 0.5399, 0.4604], ["Ga", 0.2456, 0.7189, 0.7057], ["Ga", 0.0699, 0.4738, 0.8447], ["O", 0.5227, 0.2621, 0.6025], ["Ga", 0.7945, 0.2274, 0.8657], ["O", 0.3006, 0.1828, 0.822], ["Ga", 0.6696, 0.4707, 0.4968], ["Ga", 0.1658, 0.4795, 0.565], ["Ga", 0.3903, 0.2129, 0.63], ["O", 0.9492, 0.5525, 0.767], ["O", 0.1603, 0.8159, 0.9688], ["O", 0.5632, 0.891, 0.6276], ["O", 0.3898, 0.842, 0.9773], ["O", 0.402, 0.175, 0.5308], ["O", 0.2033, 0.7622, 0.5734], ["Ga", 0.9401, 0.3665, 0.6003], ["O", 0.5167, 0.0186, 0.9446], ["O", 0.8326, 0.747, 0.7338], ["O", 0.7279, 0.4744, 0.7911], ["Ga", 0.6719, 0.4025, 0.7432], ["O", 0.8902, 0.8737, 0.4241], ["O", 0.4802, 0.9693, 0.4742], ["O", 0.0203, 0.6888, 0.9399], ["Ga", 0.016, 0.1788, 0.8063], ["O", 0.9531, 0.555, 0.6743], ["O", 0.5296, 0.8963, 0.7609], ["O", 0.0699, 0.9834, 0.6209], ["O", 0.0411, 0.9403, 0.7124], ["O", 0.521, 0.4553, 0.7359], ["Ga", 0.0422, 0.6756, 0.7802], ["O", 0.7228, 0.2566, 0.738], ["O", 0.215, 0.6399, 0.658], ["O", 0.1107, 0.6718, 0.7305], ["Ga", 0.9381, 0.529, 0.5133], ["Ga", 0.356, 0.8124, 0.5853], ["O", 0.4062, 0.372, 0.9823], ["O", 0.6175, 0.3431, 0.6709], ["Ga", 0.1055, 0.1339, 0.6137], ["Hf", 0.7959, 0.1342, 0.7648], ["O", 0.1083, 0.1805, 0.6703], ["O", 0.2262, 0.7788, 0.4839], ["O", 0.3999, 0.9114, 0.5503], ["Ga", 0.1329, 0.7391, 0.5239], ["O", 0.0803, 0.5862, 0.5315], ["Ga", 0.7936, 0.5183, 0.6636], ["O", 0.7293, 0.6535, 0.6378], ["O", 0.9105, 0.8693, 0.9779], ["Ga", 0.6028, 0.0332, 0.838], ["Ga", 0.1396, 0.1016, 0.9337], ["O", 0.9169, 0.4057, 0.5468], ["Ga", 0.0755, 0.0899, 0.7141], ["O", 0.5078, 0.7836, 0.8981]]}, "structure_after_r2scan": {"lattice_angstrom": [[11.592, 0.0, 0.0], [0.0, 11.592, 0.0], [0.0, 0.0, 33.975]], "sites_fractional": [["Ge", 0.9839, 0.9783, 0.4284], ["Ge", 0.2599, 0.2882, 0.4246], ["Ge", 0.0164, 0.5136, 0.4205], ["Ge", 0.1976, 0.7421, 0.4324], ["Ge", 0.5234, 0.0315, 0.4303], ["Ge", 0.7071, 0.2538, 0.4295], ["Ge", 0.4694, 0.4781, 0.4242], ["Ge", 0.7605, 0.796, 0.439], ["Ge", 0.1322, 0.3882, 0.3788], ["Sn", 0.3652, 0.1246, 0.3872], ["Ge", 0.1132, 0.8768, 0.3835], ["Sn", 0.3659, 0.6458, 0.3903], ["Ge", 0.6033, 0.3732, 0.3811], ["Sn", 0.8733, 0.1421, 0.3916], ["Ge", 0.6295, 0.8911, 0.3891], ["Sn", 0.8441, 0.6278, 0.3919], ["Ge", 0.005, 0.2561, 0.3417], ["Ge", 0.2432, 0.9919, 0.3414], ["Ge", 0.9912, 0.745, 0.3431], ["Ge", 0.2562, 0.5112, 0.3396], ["Ge", 0.4942, 0.2441, 0.3392], ["Ge", 0.7529, 0.005, 0.3432], ["Ge", 0.5082, 0.7614, 0.3444], ["Ge", 0.7391, 0.492, 0.3417], ["Ge", 0.125, 0.125, 0.3], ["Ge", 0.375, 0.375, 0.3], ["Ge", 0.125, 0.625, 0.3], ["Ge", 0.375, 0.875, 0.3], ["Ge", 0.625, 0.125, 0.3], ["Ge", 0.875, 0.375, 0.3], ["Ge", 0.625, 0.625, 0.3], ["Ge", 0.875, 0.875, 0.3], ["Ge", 0.0041, 0.9959, 0.2587], ["Ge", 0.2459, 0.2541, 0.2587], ["Ge", 0.0041, 0.4959, 0.2587], ["Ge", 0.2459, 0.7541, 0.2587], ["Ge", 0.5041, 0.9959, 0.2587], ["Ge", 0.7459, 0.2541, 0.2587], ["Ge", 0.5041, 0.4959, 0.2587], ["Ge", 0.7459, 0.7541, 0.2587], ["Ge", 0.125, 0.375, 0.2147], ["Sn", 0.375, 0.125, 0.2147], ["Ge", 0.125, 0.875, 0.2147], ["Sn", 0.375, 0.625, 0.2147], ["Ge", 0.625, 0.375, 0.2147], ["Sn", 0.875, 0.125, 0.2147], ["Ge", 0.625, 0.875, 0.2147], ["Sn", 0.875, 0.625, 0.2147], ["Ge", 0.0041, 0.2541, 0.1706], ["Ge", 0.2459, 0.9959, 0.1706], ["Ge", 0.0041, 0.7541, 0.1706], ["Ge", 0.2459, 0.4959, 0.1706], ["Ge", 0.5041, 0.2541, 0.1706], ["Ge", 0.7459, 0.9959, 0.1706], ["Ge", 0.5041, 0.7541, 0.1706], ["Ge", 0.7459, 0.4959, 0.1706], ["Ge", 0.125, 0.125, 0.1294], ["Ge", 0.375, 0.375, 0.1294], ["Ge", 0.125, 0.625, 0.1294], ["Ge", 0.375, 0.875, 0.1294], ["Ge", 0.625, 0.125, 0.1294], ["Ge", 0.875, 0.375, 0.1294], ["Ge", 0.625, 0.625, 0.1294], ["Ge", 0.875, 0.875, 0.1294], ["Ge", 0.0044, 0.9976, 0.0891], ["Ge", 0.2519, 0.2434, 0.0852], ["Ge", 0.0057, 0.4979, 0.0854], ["Ge", 0.2494, 0.7469, 0.0896], ["Ge", 0.5066, 0.0022, 0.0866], ["Ge", 0.7489, 0.2462, 0.0879], ["Ge", 0.5077, 0.4936, 0.088], ["Ge", 0.7507, 0.7498, 0.0851], ["Ge", 0.1266, 0.3682, 0.0432], ["Sn", 0.3668, 0.0999, 0.0361], ["Ge", 0.1098, 0.8547, 0.0511], ["Sn", 0.3739, 0.6161, 0.0429], ["Ge", 0.6238, 0.3628, 0.0457], ["Sn", 0.8803, 0.1229, 0.0406], ["Ge", 0.6291, 0.8794, 0.0429], ["Sn", 0.8752, 0.6197, 0.036], ["Ge", 0.9844, 0.2768, 0.9971], ["Ge", 0.2367, 0.9306, 0.9997], ["Ge", 0.9982, 0.7661, 0.9914], ["Ge", 0.2737, 0.459, 0.9997], ["Ge", 0.4912, 0.2628, 0.9982], ["Ge", 0.7805, 0.9667, 0.9956], ["Ge", 0.4923, 0.7665, 0.0033], ["Ge", 0.7559, 0.4572, 0.9996], ["O", 0.5783, 0.0017, 0.6986], ["Ga", 0.3137, 0.5986, 0.6263], ["Ga", 0.444, 0.0282, 0.5209], ["O", 0.9857, 0.769, 0.8694], ["Ga", 0.6453, 0.9903, 0.6477], ["Ga", 0.8204, 0.8619, 0.5336], ["O", 0.0345, 0.4864, 0.6043], ["O", 0.9601, 0.2244, 0.5977], ["O", 0.622, 0.569, 0.8821], ["Hf", 0.3929, 0.9285, 0.668], ["O", 0.2836, 0.8668, 0.633], ["O", 0.7394, 0.871, 0.6672], ["O", 0.17, 0.2353, 0.4627], ["O", 0.8668, 0.3654, 0.9803], ["Ga", 0.8985, 0.6656, 0.8982], ["Ga", 0.4029, 0.9031, 0.9277], ["O", 0.6157, 0.8774, 0.8355], ["O", 0.1548, 0.8589, 0.842], ["O", 0.0292, 0.9876, 0.4769], ["Hf", 0.2445, 0.0184, 0.8468], ["Hf", 0.6464, 0.8369, 0.7223], ["O", 0.5727, 0.2535, 0.9478], ["Ga", 0.0475, 0.8546, 0.5919], ["Ga", 0.6091, 0.698, 0.9143], ["O", 0.5836, 0.7164, 0.9658], ["O", 0.985, 0.4412, 0.4679], ["O", 0.5767, 0.1001, 0.5409], ["O", 0.2678, 0.9157, 0.8997], ["O", 0.8437, 0.9421, 0.8538], ["Ga", 0.2723, 0.5175, 0.9079], ["O", 0.1497, 0.3494, 0.5335], ["Ga", 0.4648, 0.8308, 0.8457], ["O", 0.7413, 0.8278, 0.4892], ["Ga", 0.8133, 0.2919, 0.5205], ["O", 0.8225, 0.2022, 0.8144], ["Ga", 0.7556, 0.8078, 0.8467], ["O", 0.9016, 0.5283, 0.8669], ["Ga", 0.9966, 0.5256, 0.7174], ["O", 0.6939, 0.3693, 0.8702], ["O", 0.3676, 0.3796, 0.4463], ["Ga", 0.1821, 0.2766, 0.8551], ["O", 0.1681, 0.1863, 0.7374], ["O", 0.9784, 0.8296, 0.5404], ["O", 0.0464, 0.3196, 0.8265], ["O", 0.109, 0.423, 0.7099], ["Ga", 0.7537, 0.6158, 0.7614], ["O", 0.4145, 0.1702, 0.7436], ["Ga", 0.5133, 0.2557, 0.5442], ["O", 0.0577, 0.0543, 0.8247], ["Ga", 0.6127, 0.1047, 0.9296], ["O", 0.2172, 0.0461, 0.967], ["O", 0.7729, 0.5732, 0.5015], ["O", 0.6685, 0.4842, 0.9569], ["O", 0.1098, 0.6073, 0.8162], ["O", 0.1108, 0.0998, 0.5487], ["O", 0.3571, 0.7603, 0.8146], ["O", 0.211, 0.5124, 0.9565], ["Ga", 0.798, 0.7766, 0.6264], ["O", 0.6194, 0.1413, 0.4488], ["O", 0.8795, 0.172, 0.8937], ["Ga", 0.0281, 0.6105, 0.6382], ["O", 0.2757, 0.8748, 0.7123], ["O", 0.2739, 0.5068, 0.5868], ["O", 0.2314, 0.2082, 0.6003], ["Hf", 0.5777, 0.4178, 0.9144], ["Ga", 0.9845, 0.0726, 0.5187], ["O", 0.4114, 0.5631, 0.6685], ["O", 0.4187, 0.7006, 0.6015], ["O", 0.6398, 0.1267, 0.8754], ["O", 0.3261, 0.3213, 0.6698], ["O", 0.6918, 0.1179, 0.6216], ["Ga", 0.0615, 0.3148, 0.4892], ["Ga", 0.8991, 0.882, 0.739], ["O", 0.7333, 0.3354, 0.4751], ["O", 0.7579, 0.7478, 0.8989], ["O", 0.7283, 0.2506, 0.5637], ["Ga", 0.8712, 0.0198, 0.9036], ["O", 0.9646, 0.826, 0.7871], ["O", 0.9407, 0.1584, 0.7524], ["O", 0.5083, 0.7672, 0.6864], ["O", 0.1784, 0.4301, 0.8721], ["Ga", 0.4541, 0.4121, 0.6801], ["Ga", 0.2202, 0.709, 0.8371], ["O", 0.9377, 0.2157, 0.4985], ["O", 0.8366, 0.0265, 0.5377], ["O", 0.3898, 0.0888, 0.6567], ["O", 0.5632, 0.3956, 0.5309], ["Ga", 0.3468, 0.8458, 0.7623], ["O", 0.2785, 0.9816, 0.7868], ["Ga", 0.2841, 0.136, 0.7686], ["Ga", 0.6556, 0.2908, 0.6174], ["Ga", 0.9949, 0.9043, 0.8337], ["Ga", 0.517, 0.0592, 0.7459], ["O", 0.7668, 0.6735, 0.8184], ["O", 0.7327, 0.5097, 0.7155], ["O", 0.785, 0.3959, 0.6248], ["O", 0.4262, 0.9913, 0.8492], ["O", 0.9558, 0.7443, 0.621], ["O", 0.7648, 0.9718, 0.7471], ["O", 0.6, 0.6833, 0.7488], ["Ga", 0.7176, 0.0904, 0.5668], ["O", 0.1044, 0.6222, 0.4414], ["O", 0.2233, 0.6674, 0.8894], ["O", 0.0255, 0.9759, 0.9119], ["Ga", 0.4697, 0.6274, 0.7206], ["O", 0.3313, 0.6841, 0.7408], ["Ga", 0.546, 0.7352, 0.6326], ["Hf", 0.117, 0.8118, 0.9092], ["O", 0.7506, 0.8502, 0.5821], ["O", 0.7504, 0.0219, 0.9439], ["Ga", 0.2276, 0.2066, 0.5452], ["Ga", 0.7304, 0.5219, 0.8428], ["O", 0.0479, 0.2317, 0.9532], ["O", 0.1916, 0.1495, 0.8875], ["O", 0.6109, 0.1, 0.7899], ["O", 0.419, 0.465, 0.9034], ["Ga", 0.179, 0.2937, 0.6937], ["O", 0.5602, 0.5416, 0.4589], ["Ga", 0.2123, 0.7243, 0.7044], ["Ga", 0.0424, 0.4781, 0.845], ["O", 0.4974, 0.2648, 0.6002], ["Ga", 0.7659, 0.2302, 0.8647], ["O", 0.2697, 0.1879, 0.8207], ["Ga", 0.6491, 0.4744, 0.4956], ["Ga", 0.1408, 0.4863, 0.562], ["Ga", 0.3658, 0.2155, 0.6281], ["O", 0.9182, 0.5559, 0.7651], ["O", 0.139, 0.8229, 0.9678], ["O", 0.5309, 0.8977, 0.6262], ["O", 0.3679, 0.8438, 0.9781], ["O", 0.3746, 0.1835, 0.5264], ["O", 0.1744, 0.7711, 0.5706], ["Ga", 0.9217, 0.3712, 0.5979], ["O", 0.4964, 0.0156, 0.9423], ["O", 0.8028, 0.7543, 0.7334], ["O", 0.6951, 0.4795, 0.7912], ["Ga", 0.6408, 0.4094, 0.7446], ["O", 0.9016, 0.8479, 0.4283], ["O", 0.4641, 0.9698, 0.4723], ["O", 0.9958, 0.6956, 0.9398], ["Ga", 0.9835, 0.1839, 0.8055], ["O", 0.9158, 0.5563, 0.6719], ["O", 0.4984, 0.901, 0.7582], ["O", 0.0388, 0.9843, 0.6181], ["O", 0.0113, 0.9497, 0.7121], ["O", 0.4936, 0.4621, 0.731], ["Ga", 0.0128, 0.6771, 0.7789], ["O", 0.6827, 0.2614, 0.7346], ["O", 0.1801, 0.65, 0.6558], ["O", 0.0785, 0.6747, 0.7289], ["Ga", 0.9179, 0.5314, 0.5104], ["Ga", 0.3238, 0.8274, 0.583], ["O", 0.3932, 0.3718, 0.9822], ["O", 0.5994, 0.391, 0.6586], ["Ga", 0.081, 0.1335, 0.6108], ["Hf", 0.7646, 0.1427, 0.7621], ["O", 0.0896, 0.181, 0.668], ["O", 0.2066, 0.7848, 0.4821], ["O", 0.3606, 0.9402, 0.5517], ["Ga", 0.1076, 0.7466, 0.5205], ["O", 0.0574, 0.5926, 0.5289], ["Ga", 0.7381, 0.5065, 0.6614], ["O", 0.6891, 0.6528, 0.6364], ["O", 0.8928, 0.8756, 0.9785], ["Ga", 0.5761, 0.0363, 0.837], ["Ga", 0.1133, 0.1041, 0.9329], ["O", 0.8977, 0.4082, 0.5443], ["Ga", 0.0479, 0.099, 0.7131], ["O", 0.4803, 0.7855, 0.897]]}, "definitions": "The barrier for holes is the channel's valence edge less the insulator's, and that for electrons is the insulator's conduction edge less the channel's. By our own rule, the glass's valence edge passes over one filled level for every 20 anions, which in oxides usually puts it 0.2 to 0.7 eV under the highest, and with nitrogen can put it further. Its conduction edge passes over up to as many empty levels that are spread over fewer than ten atoms.", "notes_on_the_results": {"caveats": ["The channel has next to no gap in this calculation, and any that the real one has would lower the barrier for electrons."]}, "run_times": ["r²SCAN and HSE06 on the channel's crystal in our DFT code (8 atoms): 55 s on 16 vCPUs (Intel Xeon).", "melt, quench and vibrations of the glass with PET-MAD, 6 runs (120 atoms): 2,593 to 2,874 s each on 4 vCPUs (AMD EPYC).", "r²SCAN relaxation of the glass in our DFT code, 6 runs (120 atoms): 208 to 909 s each on 16 vCPUs (AMD EPYC, Intel Xeon).", "levels of the glass in our DFT code, once with HSE06 and twice with dielectric-dependent PBE0, 6 runs (120 atoms): 415 to 1,217 s each on 16 vCPUs (AMD EPYC, Intel Xeon).", "melt and quench of the insulator on the channel with PET-MAD, 10 runs (257 atoms): 720 to 2,070 s each on 16 vCPUs (AMD EPYC, Intel Xeon).", "r²SCAN relaxation of the stack in our DFT code, 10 runs (257 atoms): 458 to 1,048 s each on 16 vCPUs (AMD EPYC, Intel Xeon)."]}